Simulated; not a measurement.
{"formula": "FrCmTe4", "space_group": "P4/nbm", "property": "electric field gradients and quadrupole couplings", "method": {"name": "r²SCAN+rVV10", "program": "dft", "known_error": "In our tests on 74 crystals, none a known magnet or with a U, 83 quadrupole couplings lay typically 10% from the measured ones, but small ones can be far off, and in four salts with nearly degenerate d orbitals Fe's Mössbauer splittings were mostly 1.6 to 3 times too large."}, "notes": ["The gradients are for atoms at rest. Vzz is the tensor's principal value of largest size.", "Spin–orbit coupling is left out, which can move the gradients at and beside Cm and Te. In our tests it moved some heavy elements' by next to nothing, and Bi's in Bi₂Se₃ by over half.", "We haven't compared a gradient at Fr with measurement, so the known error doesn't cover it.", "The gradients are those of the magnetic state, whose order, uneven filling of the orbitals or slight distortion can give a site a gradient or an asymmetry that the structure's symmetry forbids. Where it makes a site's atoms differ, the largest is given.", "The remaining notes are on the crystal's structure and ground state.", "Nearly all the compounds of Cm and Fr from which the hull is built are copies of like elements' compounds, so a missing competing phase is likelier than usual.", "Without spin–orbit coupling, a narrow gap in r²SCAN+rVV10 of a compound of Sb, Te, Hg or Tl can be too wide as well as too narrow.", "r²SCAN+rVV10 can choose the wrong magnetic order, or give one to a crystal that really has none."], "caution": "The crystal's structure or ground state is in some doubt; see the notes after the results.", "values": {"sites": {"Fr": {"Vzz_1e21_V_per_m2": -16.4, "asymmetry": 0.0, "Vzz_axis": "along c"}, "Cm": {"Vzz_1e21_V_per_m2": null}, "Te": {"Vzz_1e21_V_per_m2": 72.2, "asymmetry": 0.18}}}, "structure": {"origin_choice": 2, "cell": {"a": 6.912, "c": 9.616}, "sites": [["Fr", "2a", 0.25, 0.25, 0], ["Cm", "2b", 0.25, 0.25, 0.5], ["Te", "8m", 0.1069, 0.8931, 0.3075]], "relaxed_in": "r²SCAN+rVV10", "starting_structure": "a guess, made by putting other elements into another crystal's structure, with its cell estimated from like compounds, by learned potentials and a fit to DFT's volumes"}, "ground_state": {"method": "r²SCAN+rVV10", "program": "dft", "energy_above_hull_meV_per_atom": 0, "magnetic_order": "antiferromagnetic"}, "notes_on_the_results": {"notes": ["In 10²¹ V/m², Vzz comes out as +6.65 (asymmetry 0.01) at Cm. That isn't given as a value, since the f shell may be partly filled, and this calculation can't be relied on for which of its orbitals are filled.", "The remaining notes are on the crystal's structure and ground state.", "The ground state's band edges weren't searched for again with spin–orbit coupling, so its gap with that may be too wide."]}, "run_times": {"this_property": ["r²SCAN+rVV10 single point with electric field gradients (24 atoms, 48 k-points, spin-polarised): 50 s on 16 vCPUs (AMD EPYC)."]}}